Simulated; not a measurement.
{"formula": "SrZn11Al", "space_group": "C2/m", "property": "orbital make-up of the electronic states", "method": {"name": "r²SCAN, with Löwdin's projections of the states", "program": "our DFT code", "known_error": "In our tests on 61 crystals, our DFT code and VASP agreed within 0.05 eV on a centre and 1 point on a share nine times in ten, but another choice of orbitals often changes a share by 10 to 60% of itself, and typically moves a centre by 0.1 eV, or by 0.3 for an early metal's d and 0.7 for a metal's p."}, "notes": ["Our DFT code projects the states on free atoms' orbitals, made orthogonal by Löwdin's method, and our own script averages over energy, so counts and shares are approximate.", "A shell's centre is the mean energy of the middle 80% of its filled states, over all its element's atoms, and its marks are the means around their 10% and 90% points. Its count includes its share of the bonds, so a formally empty shell has one too.", "In our tests against measurement (in arXiv:1505.05245 and arXiv:2007.11150), r²SCAN put the d states of Zn and Cd 1.6 to 3.2 eV too high.", "Energies are from the Fermi level, and states are counted down to −17 eV. A shell may have gaps between its marks, so its centre is a mean and needn't be a level. Weight in a distant band can pull a mark far out, and the centre too.", "Densities of states are of both spins, and are converged to about 5%, except beside narrow peaks and in dips. Those at the Fermi level are averaged over about 0.1 eV, so beside a steep edge they take in its tail.", "The empty d shell of Sr is projected on for the shares, and not for the counts.", "The d shell of Sr is wide enough to take in part of the neighbours' states, so its weight at the Fermi level can be too high."], "caution": "Some of these results are doubtful; see the notes after them.", "values": {"filled_shells": {"Zn 3d": {"electrons_per_atom": 10.0, "centre_eV": -7.75, "lower_mark_eV": -8.4, "upper_mark_eV": -7.2}, "Al 3p": {"electrons_per_atom": 3.6, "centre_eV": -3.83, "lower_mark_eV": -8.1, "upper_mark_eV": -0.9}}, "states_at_the_fermi_level_per_eV_per_atom": 0.21, "mean_states_per_eV_per_atom_in_ranges_from_the_fermi_level": {"−1.5 to 0 eV": 0.31, "−0.3 to 0 eV": 0.24, "0 to 0.3 eV": 0.19, "0 to 1.5 eV": 0.23}, "shares_at_the_fermi_level_percent": {"Sr 4d": 19, "Al 3p": 9, "Zn 3d": 2, "the rest": 69}, "states_at_the_fermi_level_per_eV_per_atom_of_its_element": {"Sr 4d": 0.53, "Zn 3d": 0.006, "Al 3p": 0.25}}, "structure": {"cell": {"a": 5.213, "b": 12.621, "c": 6.848, "beta": 112.46}, "sites": [["Sr", "2a", 0, 0, 0], ["Zn", "2c", 0, 0, 0.5], ["Zn", "4e", 0.25, 0.25, 0], ["Zn", "8j", 0.1155, 0.3846, 0.2265], ["Zn", "8j", 0.1774, 0.1787, 0.3565], ["Al", "2d", 0, 0.5, 0.5]], "relaxed_in": "r²SCAN", "starting_structure": "a calculated one from the Alexandria database"}, "ground_state": {"method": "r²SCAN", "program": "our DFT code", "energy_above_hull_meV_per_atom": 76, "magnetic_order": "none"}, "notes_on_the_results": {"notes": ["Within 1.5 eV of the Fermi level the density of states, per eV and atom and averaged over about 0.1 eV, is highest (0.38) at −0.60 eV. Within 1.5 eV of the Fermi level it is lowest (0.19) at +0.10 eV.", "The rest of the states lies in shells that aren't named, such as most elements' outer s, or in no orbital, as between the atoms. At the Fermi level it is so large that the named shells are a poor description. Most metals' empty p shells aren't projected on, so their neighbours' counts and shares take in part of that weight."]}, "run_times": {"this_property": ["Our DFT code, r²SCAN single point with density of states, 2 runs (13 atoms, 384 k-points, 2,475-point k-mesh for the density of states): 68 to 69 s each on 16 vCPUs (AMD EPYC).", "Of these, the runs added for the analysis of the shells (methods run: r²SCAN) used 18 vCPU-minutes.", "Of these, the runs added for the analysis of the Fermi level (methods run: r²SCAN) used 18 vCPU-minutes.", "A calculation may also rest on runs that weren't added for it."]}}